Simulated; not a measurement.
{"formula": "NaGeH", "space_group": "P2_1/m", "property": "orbital make-up of the electronic states", "method": {"name": "r²SCAN, with Löwdin's projections of the states", "program": "our DFT code", "known_error": "In our tests on 61 crystals, our DFT code and VASP agreed within 0.05 eV on a centre and 1 point on a share nine times in ten, but another choice of orbitals often changes a share by 10 to 60% of itself, and typically moves a centre by 0.1 eV, or by 0.3 for an early metal's d and 0.7 for a metal's p."}, "notes": ["Our DFT code projects the states on free atoms' orbitals, made orthogonal by Löwdin's method, and our own script averages over energy, so counts and shares are approximate.", "A shell's centre is the mean energy of the middle 80% of its filled states, over all its element's atoms, and its marks are the means around their 10% and 90% points. Its count includes its share of the bonds, so a formally empty shell has one too.", "Energies are from the valence-band top, and states are counted down to −12 eV, or −17 for Ge 4s and Ge 4p. A shell may have gaps between its marks, so its centre is a mean and needn't be a level. Weight in a distant band can pull a mark far out, and the centre too.", "The shares of the highest filled and the lowest empty state are means over any states that are degenerate with them. Those within 0.3 eV can differ, since a flatter band nearby can outweigh that state.", "The rest of the states lies in shells that aren't named, such as most elements' outer s, or in no orbital, as between the atoms. Most metals' empty p shells aren't projected on, so their neighbours' counts and shares take in part of that weight."], "caution": "The crystal's structure or ground state is in some doubt; see the notes after the results.", "structure": {"cell": {"a": 4.733, "b": 3.995, "c": 6.049, "beta": 113.08}, "sites": [["Na", "2e", 0.1108, 0.25, 0.2981], ["Ge", "2e", 0.4448, 0.25, 0.8545], ["H", "2e", 0.7898, 0.25, 0.8637]], "relaxed_in": "r²SCAN", "starting_structure": "a calculated one from the Alexandria database"}, "values": {"filled_shells": {"Ge 4s": {"electrons_per_atom": 1.5, "centre_eV": -8.39, "lower_mark_eV": -11.2, "upper_mark_eV": -3.0}, "Ge 4p": {"electrons_per_atom": 3.0, "centre_eV": -3.04, "lower_mark_eV": -6.9, "upper_mark_eV": -1.1}, "H 1s": {"electrons_per_atom": 1.2, "centre_eV": -6.03, "lower_mark_eV": -10.3, "upper_mark_eV": -3.4}}, "shares_within_0.3_eV_of_the_valence_band_top_percent": {"Ge 4p": 83, "Ge 4s": 11, "H 1s": 1, "the rest": 6}, "shares_within_0.3_eV_of_the_conduction_band_bottom_percent": {"Ge 4p": 49, "Ge 4s": 26, "H 1s": 4, "the rest": 21}, "shares_of_the_highest_filled_state_percent": {"Ge 4p": 87, "Ge 4s": 10, "the rest": 3}, "shares_of_the_lowest_empty_state_percent": {"Ge 4p": 39, "Ge 4s": 32, "H 1s": 3, "the rest": 26}}, "ground_state": {"method": "r²SCAN", "program": "our DFT code", "energy_above_hull_meV_per_atom": 20, "magnetic_order": "none"}, "notes_on_the_results": {"notes": ["The remaining notes are on the crystal's structure and ground state.", "In r²SCAN, a gap as narrow as this crystal's is often half the real one, or less."]}, "run_times": {"this_property": ["Our DFT code, r²SCAN single point with density of states (6 atoms, 336 k-points, 1,820-point k-mesh for the density of states): 27 s on 16 vCPUs (Intel Xeon)."]}}